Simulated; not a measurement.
{"formula": "Sn3N4", "space_group": "Fd-3m", "property": "point defect", "of": {"defect": "Sn on N's site"}, "method": {"name": "HSE06 supercell at one k-point, with the atoms held where r²SCAN left them after a search in PBEsol, and corrected for its size", "program": "VASP 6.6.1, with our DFT code for the band gap and the permittivities, and pydefect 0.10.1 for the correction"}, "notes": ["A shallow level's depth isn't the hybrid's own, since the model takes its mass and permittivity from the study in r²SCAN."], "caution": "Some of these results are doubtful; see the notes after them.", "structure": {"origin_choice": 2, "cell": {"a": 9.037}, "sites": [["Sn", "8a", 0.125, 0.125, 0.125], ["Sn", "16d", 0.5, 0.5, 0.5], ["N", "32e", 0.259, 0.259, 0.259]], "relaxed_in": "r²SCAN", "starting_structure": "a calculated one from the Materials Project"}, "values": {"host_band_gap_eV": 1.64, "stable_charges": null, "transition_levels": [{"charges": "+3/+2", "above_valence_band_eV": 1.57, "below_conduction_band_eV": 0.07, "kind": "shallow donor"}, {"charges": "+2/+1", "above_valence_band_eV": 1.6, "below_conduction_band_eV": 0.03, "kind": "shallow donor"}, {"charges": "+1/0", "above_valence_band_eV": 1.64, "below_conduction_band_eV": 0.0, "kind": "shallow donor"}]}, "ground_state": {"method": "r²SCAN", "program": "our DFT code", "energy_above_hull_meV_per_atom": 89, "magnetic_order": "none"}, "notes_on_the_results": {"notes": ["Charges from +3 to −1 were calculated, in a supercell of 84 atoms whose images lie 11.1 Å apart. There, at one mean-value k-point, away from Γ, VASP relaxed 18 defect structures with PBEsol, and then, with r²SCAN, the best at each charge that the defect held. A relaxation stops, often at its first step in the second functional, once it is predicted to gain under 4 meV more in the first or 8 meV in the second, and that gain is counted. One that runs out of steps may have up to 50 meV left. The size correction (after Kumagai and Oba) uses a static permittivity of 15.4.", "VASP then ran HSE06 on two of the defect's structures and on the perfect cell, with the atoms held. Those are the states that were stable in r²SCAN or might become so, and the hybrid hasn't tested any other charge. The valence-band top is the perfect cell's highest level, moved by r²SCAN's step from its k-point to the true top, and the gap of 1.6 eV is HSE06's by our DFT code. These values leave out spin–orbit coupling, which hardly changes the ground state's gap.", "The study in r²SCAN has these doubts. A separate search, for the crystal's doping limits, found this defect lower, with a formation energy at the valence-band top of −1.00 eV at a charge of +5 and 0.29 eV at +4. So which charges are stable isn't settled, nor is any level or energy that this undercuts. The hybrid ran only on its structures, so a level beside a charge of +5 and +4 isn't settled here either.", "As the Fermi level rises through the gap, the defect's charge seems to go from +3 to +2, then +1, then 0. (+3/+2) is shallow: no deeper state of its electron was found, and a hydrogen-like model with a calculated band mass of 0.13 free-electron masses binds it by roughly 0.067 eV. (+2/+1) is shallow: no deeper state of its electron was found, and a hydrogen-like model with a calculated band mass of 0.13 free-electron masses binds it by roughly 0.03 eV. (+1/0) is shallow: no deeper state of its electron was found, and a hydrogen-like model with a calculated band mass of 0.13 free-electron masses binds it by under 0.01 eV. No negative state was found to be stable in the gap.", "Counting from the valence-band top, the study from r²SCAN's energies, in the same gap, has (+3/+2) shallow, about 0.067 eV from the conduction-band bottom by a hydrogen-like model; (+2/+1) shallow, about 0.03 eV from the conduction-band bottom by a hydrogen-like model; (+1/0) shallow, under 0.01 eV from the conduction-band bottom by a hydrogen-like model.", "At a charge of +3, it has 2 N at 2.33 Å and 3 Sn at 2.55 to 2.71 Å, where N had 4 Sn at 2.10 to 2.18 Å (of which 1 Sn is now 3.25 Å away), and lies 1.0 Å off the site, and one Sn atom has moved 0.8 Å away from the defect's site.", "No charge more positive than +3 was calculated, though it may reach one, so a level may be missing. Only the nearest neighbours are listed, so longer bonds may be left out.", "The remaining notes are on the crystal's structure and ground state.", "At its size, the gap in r²SCAN is typically 20 to 40% too narrow, by our tests, and can be under half the real one."], "on_the_method": {"known_error": "This sort of defect wasn't checked systematically, but donors' levels deeper than 0.1 eV were 0.3 eV from measured ones on average, and anion vacancies' 0.5 eV."}}, "run_times": {"this_property": ["Our DFT code, HSE06 single point with band energies (14 atoms, 5×5×5 k-mesh, bands at 1 k-point): 50 s on 16 vCPUs (AMD EPYC).", "Our DFT code, r²SCAN single point with band energies (14 atoms, 5×5×5 k-mesh, bands at 4 k-points): 6 s on 4 vCPUs (AMD EPYC).", "Our DFT code, r²SCAN DFPT Γ-point phonons, permittivity and Born charges with their ground state (14 atoms, 5×5×5 k-mesh, 7×7×7 k-mesh for the density and further k-points of its own for the field's response): 85 s on 4 vCPUs (AMD EPYC 9R45).", "pydefect, finite-size charge corrections, 22 runs: 2 to 3 s each on 4 vCPUs, summing to 57 s.", "Its runs, timed or not, include those on the perfect crystal, and the semilocal search for the defect's structures."]}}